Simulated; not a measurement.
{"formula": "Fe2TiSn", "space_group": "Fm-3m", "property": "vacancy", "of": {"defect": "Ti vacancy", "ends_as": "Fe on Ti's site beside a vacancy of Fe", "charge": 0}, "method": {"name": "r²SCAN supercell, relaxed in a fixed cell", "program": "dft", "known_error": "In 25 pure metals the vacancy's energy was 0.3 eV from the measured one on average and up to 1.1 eV off; no alloy or metallic compound was checked, and of magnetic compounds only two oxides, whose O vacancies were 0.3 and 0.9 eV too high."}, "notes": ["It is in an antiferromagnetic supercell of 64 atoms that repeats every 10.6 Å.", "In the compound the chemical potential of Ti is at most its element's, and wherever it is lower, the vacancy costs less by as much.", "The values leave out spin–orbit coupling.", "The remaining notes are on the crystal's structure and ground state.", "r²SCAN puts the magnetic metals Cr, Fe and Co too low in energy beside many of their compounds, so one that has been made can seem unstable, most of all where that element is among its competing phases.", "r²SCAN can give a metal moments that are too large, or that the real one lacks, and can choose the wrong order."], "caution": "The crystal's structure or ground state is in some doubt; see the notes after the results.", "structure": {"cell": {"a": 6.133}, "sites": [["Fe", "8c", 0.25, 0.25, 0.25], ["Ti", "4a", 0, 0, 0], ["Sn", "4b", 0.5, 0.5, 0.5]], "relaxed_in": "r²SCAN", "starting_structure": "a measured one from the Crystallography Open Database"}, "values": {"formation_energy_with_its_atom_put_in_its_element_eV": 1.2, "the_same_with_no_atom_moved_eV": 2.14, "element_as": "ω-Ti (space group P6/mmm, lower in r²SCAN than its usual form)", "change_of_net_moment_muB": 0.1}, "ground_state": {"method": "r²SCAN", "program": "dft", "energy_above_hull_meV_per_atom": 69, "magnetic_order": "antiferromagnetic"}, "notes_on_the_results": {"notes": ["Relaxing moves the nearest atoms: 8 Fe by 0.04 to 2.49 Å inwards; 6 Sn by between 0.04 Å inwards and 0.09 Å outwards. One Fe atom moves into the empty site and leaves its own, so the defect is an antisite beside a vacancy of Fe. The distances that shorten by 0.4 Å or more, to under 3.6 Å, are 1 Fe–Fe from 4.36 to 2.47 Å, 2 Fe–Fe from 3.08 to 2.52 Å, 2 Fe–Fe from 4.33 to 2.64 Å, 1 Fe–Fe from 5.31 to 2.66 Å, 2 Fe–Sn from 5.10 to 3.12 Å and 1 Fe–Sn from 5.05 to 3.29 Å.", "A learned potential (PET-OMat) gave DFT its first guess. It also pushed the atoms around this vacancy to look for other minima, and the lowest that it reached in that way led DFT to the form that counts. Such a search can miss a still lower one. Also relaxed: the same site from the undistorted crystal, 0.72 eV higher (its largest move is Fe's 0.09 Å). That comparison is only on the relaxation's coarser k-points.", "The remaining notes are on the crystal's structure and ground state.", "In its magnetic order, a distortion strains the crystal by up to 1.1%, which is averaged out in the structure that is given."]}, "run_times": {"this_property": ["The learned potential PET-OMat, relaxations of a supercell with a vacancy (63 atoms, 1 defect position): 44 s on 16 vCPUs (AMD EPYC).", "r²SCAN relaxation in a fixed cell, 3 runs (3×3×3 k-mesh, spin-polarised): from 2.4 min (63 atoms, 5 steps) to 4.1 min (64 atoms, 4 steps) on 16 vCPUs (Intel Xeon), summing to 11 min.", "r²SCAN single point, 3 runs (spin-polarised): from 30 s (8 atoms, 1,536 k-points) to 14 min (63 atoms, 192 k-points) on 16 vCPUs (Intel Xeon), summing to 18 min.", "r²SCAN single point (8 atoms, 216 k-points, spin-polarised): 20 s on 4 vCPUs (Intel Xeon).", "Together these used 7.8 vCPU-hours.", "Its runs, timed or not, include those on the perfect crystal, but not any shared ones behind its element's energy."]}}